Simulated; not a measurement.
{"formula": "Ag3GeF8", "space_group": "C222", "property": "magnetic ordering temperature, exchange couplings and magnons", "method": {"name": "r²SCAN linear response, with a classical Monte Carlo", "program": "The DFT code and UppASD 6.0.2"}, "notes": ["These values belong to the calculated collinear order, which may well not be the real one, and another order would have others.", "The spins are turned slightly, with all the electrons free to relax, and the energy is mapped on E = −Σ J e·e over pairs of unit vectors, so a positive J favours parallel spins.", "The model leaves out anisotropy, which can hold a collinear order against a small gain.", "The Curie–Weiss temperature is much rougher than an ordering temperature, and can have the wrong sign where couplings compete.", "A coupling's neighbours are the number of such pairs that an atom of its first site has, on average.", "An element's sites are numbered as they come in the structure.", "The remaining notes are on the crystal's structure and ground state.", "Without a U, r²SCAN can turn an insulating oxide or halide with moments into a metal.", "r²SCAN can give a metal moments that are too large, or that the real one lacks, and can choose the wrong order."], "caution": "Some of these results are doubtful; see the notes after them.", "structure": {"cell": {"a": 5.557, "b": 10.67, "c": 6.798}, "sites": [["Ag", "2a", 0, 0, 0], ["Ag", "4k", 0.25, 0.25, 0.7567], ["Ge", "2d", 0, 0, 0.5], ["F", "4g", 0, 0.202, 0], ["F", "4h", 0, 0.1726, 0.5], ["F", "8l", 0.2267, 0.0054, 0.6876]], "relaxed_in": "r²SCAN", "starting_structure": "a calculated one from the Alexandria database"}, "values": {"curie_temperature_K": null, "mean_field_temperature_K": null, "curie_weiss_temperature_K": 119, "model_keeps_the_order": false, "magnon_bandwidth_meV": null, "mean_spins_with_what_they_induce_μB": {"Ag1": 0.32, "Ag2": 0.24, "F1": 0.1}, "chief_couplings": [{"pair": "Ag1–F1", "distance_Å": 2.15, "neighbours": 2, "J_meV": 25.7}, {"pair": "Ag2–F1", "distance_Å": 2.22, "neighbours": 2, "J_meV": 22.8}, {"pair": "Ag2–F1", "distance_Å": 4.51, "neighbours": 2, "J_meV": 1.2}, {"pair": "F1–F1", "distance_Å": 2.96, "neighbours": 2, "J_meV": 2.3}, {"pair": "Ag1–Ag2", "distance_Å": 3.43, "neighbours": 4, "J_meV": -5.4}, {"pair": "Ag2–Ag2", "distance_Å": 4.32, "neighbours": 2, "J_meV": 14.6}, {"pair": "Ag2–Ag2", "distance_Å": 4.46, "neighbours": 2, "J_meV": 1.9}, {"pair": "Ag2–Ag2", "distance_Å": 5.56, "neighbours": 2, "J_meV": -1.3}]}, "ground_state": {"method": "r²SCAN", "program": "dft", "energy_above_hull_meV_per_atom": 61, "magnetic_order": "ferromagnetic", "kind_of_order_is_decided_in_this_method": false}, "notes_on_the_results": {"notes": ["No d or f shell in it has a moment of over 0.25 μB, so the model takes the atoms with the largest moments for its spins. Such moments needn't act as rigid spins, so its temperatures may be far off.", "An oxide or a halide without a gap is often a false metal, whose couplings can be far from the real crystal's.", "In this calculation it is a metal. Divalent silver is like divalent copper, for which KCuF₃ came out over four times too warm, and it has hardly been tested here.", "All of one atom's couplings add up to: Ag1 +31.8, Ag2 +58.0, F1 +74.5 meV. The model fades them out between 12 and 24 Å, and each sum is of the faded ones, though the chief couplings are given whole.", "Cooled in UppASD, the model ends in another collinear order, 0.99 meV per spin below this order. That gain is 3.2% of the cooled state's energy. In that state the Ag2–Ag2 pairs at 4.46 Å that are parallel in this order have a mean cosine of −0.99, and the Ag2–Ag2 pairs at 8.78 Å that are parallel in this order have a mean cosine of −0.99.", "In a classical Monte Carlo (UppASD) the cooled state orders at 83 K, against 259 K in mean field. Since that state isn't the collinear order that was calculated, neither of its temperatures is given as a value. Moments this small change their size as they turn, which the model leaves out, so the temperatures may be wrong by a factor of two or more.", "The response is on a k-mesh of 600 points, with a smearing of 0.1 eV.", "A metal's distant couplings converge slowly. In our test on 142 metals of up to 16 atoms, by the force theorem, a k-mesh 1.5 times as fine, with the couplings faded out by 36 Å, changed the mean-field temperature by a median 1%. It changed those stiffnesses and magnon speeds that we would give as values by a median 3%, and one in ten by over 14%, and it reversed the order's stability against small turns in 9 of the metals.", "The remaining notes are on the crystal's structure and ground state.", "The magnetic order is undecided, since the lowest states are too close to rank with confidence.", "The ground state's Fermi level lies about 0.5 eV below a gap of about 1.8 eV, with 1 hole between them for every 12 atoms."]}, "run_times": {"this_property": ["r²SCAN single point (12 atoms, 72 k-points, spin-polarised, light settings): 18 s on 4 vCPUs (AMD EPYC).", "r²SCAN single point with exchange couplings (12 atoms, 600 k-points, spin-polarised): 11 min on 16 vCPUs (Intel Xeon).", "UppASD, classical Heisenberg Monte Carlo temperature scan with the model's ground state (5 spins and 3,577 couplings per cell, supercells of some thousands of spins): 6.6 min on 2 vCPUs (Intel Xeon).", "Together these used 3.2 vCPU-hours."]}}